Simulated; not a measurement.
{"formula": "Rb2TlIrCl6", "space_group": "Pmmn", "property": "relaxed structure and formation energy", "method": {"name": "r²SCAN+rVV10", "program": "our DFT code"}, "notes": ["A learned potential took the relaxation's first steps, and DFT finished it. No distortion of lower symmetry was looked for, except any that an order of spins or orbitals brings, so the crystal may be unstable against one.", "The values with spin–orbit coupling rest on a further run, with no atom moved. All the others leave it out. In our tests on six compounds, our DFT code and VASP differed by 0.01 eV per atom on average in the coupling's effect on the formation energy.", "The hull is built from a list of measured and predicted phases of these elements, in the same method. Most of those were relaxed by a learned potential and then loosely by DFT, which in a few left the potential's cell as it was.", "In our tests the cohesive energies of 22 transition metals missed by 0.4 eV per atom on average, and a compound carries its elements' errors in proportion.", "Without spin–orbit coupling, which lowers free atoms of Tl, Pb, Bi and Po, the cohesive energy is too high.", "A label such as Cl1 counts that element's sites, in the structure's order.", "The formation energy is relative to bcc Rb, hcp Tl, fcc Ir and Cl₂ molecules.", "Our list of phases has no other structure of this formula, so none was compared.", "In our tests on compounds of Rh, Ir, Pd, Pt or Au with oxygen or a halogen, the gap in r²SCAN+rVV10 was typically 30 to 50% narrower than HSE06's, which may itself be too wide.", "With spin–orbit coupling a gap in r²SCAN+rVV10 is usually too narrow, so it needn't be nearer the real one than the gap without."], "values": {"formation_energy_eV_per_atom": -1.472, "energy_above_hull_meV_per_atom": 37, "cohesive_energy_eV_per_atom": 3.42, "band_gap_eV": 1.94, "gap_is_direct": false, "least_direct_gap_eV": 2.07, "density_g_per_cm3": 4.42, "volume_Å3_per_atom": 29.34, "magnetic_order": "none", "formation_energy_with_spin_orbit_eV_per_atom": -1.46, "band_gap_with_spin_orbit_eV": 1.68, "least_direct_gap_with_spin_orbit_eV": 1.77, "dimensions_of_bonding": 3, "is_polar": false, "nearest_neighbours_Å": {"Ir–Cl": 2.35, "Tl–Cl": 2.92, "Rb–Cl": 3.43}, "neighbours": {"Rb": "9 Cl at 3.43 to 3.67 Å [2 more Cl at 4.21 Å]", "Tl": "6 Cl (2 at 2.92, 2 at 2.94 and 2 at 2.97 Å) [TlCl₆ octahedron, angles 82 to 98°]", "Ir": "6 Cl at 2.35 Å [IrCl₆ octahedron]", "Cl1": "1 Ir at 2.35 Å, 1 Tl at 2.94 Å (Ir–Cl–Tl 170°) and 3 Rb (1 at 3.43 and 2 at 3.60 Å)", "Cl2": "1 Ir at 2.35 Å, 1 Tl at 2.92 Å (Ir–Cl–Tl 177°) and 2 Rb at 3.56 Å", "Cl3": "1 Ir at 2.35 Å, 1 Tl at 2.97 Å (Ir–Cl–Tl 176°) and 4 Rb (2 at 3.56 and 2 at 3.67 Å)"}, "lowest_mixture_of_other_formulas": [{"formula": "Rb3IrCl6", "space_group": "P2_1/c", "share_of_atoms": 0.667, "formation_energy_eV_per_atom": -1.73, "structure_is_by_analogy": true}, {"formula": "Tl3IrCl6", "space_group": "P2_1/c", "share_of_atoms": 0.333, "formation_energy_eV_per_atom": -1.067, "structure_is_by_analogy": true}], "energy_above_that_mixture_meV_per_atom": 37}, "structure": {"origin_choice": 2, "cell": {"a": 7.2, "b": 10.495, "c": 7.765}, "sites": [["Rb", "4e", 0.25, 0.0147, 0.2198], ["Tl", "2a", 0.25, 0.25, 0.7153], ["Ir", "2b", 0.25, 0.75, 0.7798], ["Cl", "4e", 0.25, 0.5262, 0.781], ["Cl", "4f", 0.5196, 0.25, 0.4342], ["Cl", "4f", 0.5199, 0.25, 0.0049]], "relaxed_in": "r²SCAN+rVV10", "before_relaxation": {"source": "a calculated one from the Alexandria database", "space_group": "Pmmn", "origin_choice": 2, "cell": {"a": 7.303, "b": 10.73, "c": 8.052}, "sites": [["Rb", "4e", 0.25, 0.0235, 0.2073], ["Tl", "2a", 0.25, 0.25, 0.7071], ["Ir", "2b", 0.25, 0.75, 0.7852], ["Cl", "4e", 0.25, 0.5288, 0.7864], ["Cl", "4f", 0.5192, 0.25, 0.4223], ["Cl", "4f", 0.5218, 0.25, 0.0042]]}}, "notes_on_the_results": {"notes": ["Through its 6 Cl, Tl shares corners with 6 Ir. Through its 6 Cl, Ir shares corners with 6 Tl. That count leaves out Rb.", "No moments survive from a start with parallel spins.", "The band gap is indirect, from Γ to the zone-boundary point k = (0.5, 0, 0). The least direct gap lies at a point near k = (0.47, 0, 0). Here k is in the reciprocal axes of the conventional cell."], "on_the_method": {"known_error": "On compounds with a large volume per atom in our tests, it missed measured formation enthalpies by 0.06 eV per atom and volumes by 1.7% on average. Its competing phases and elements may have used any of our builds. Put on one zero, their energies agreed within 0.13 meV per atom in nine of ten, but about one magnetic run in fifty ended in another state."}}, "run_times": {"relaxation_and_ground_state": ["The learned potential PET-MAD, first guess at the structure, which DFT may not use (20 atoms): 10 s on 4 vCPUs (AMD EPYC).", "Our DFT code, r²SCAN+rVV10 single point (20 atoms, 24 k-points, spin-polarised): 14 s on 16 vCPUs (Intel Xeon).", "Our DFT code, r²SCAN+rVV10 single point (20 atoms, 18 k-points): 13 s on 4 vCPUs (Intel Xeon).", "Our DFT code, r²SCAN+rVV10 relaxation, 2 runs (20 atoms): 6 s (72 k-points, 2 steps) and 16 s (24 k-points, 9 steps) on 16 vCPUs.", "Our DFT code, r²SCAN+rVV10 single point with band energies, 4 runs (20 atoms, 24 k-points): from 4 s (bands at 7 k-points) to 10 s (bands at 40 k-points) on 16 vCPUs, summing to 31 s.", "Our DFT code, r²SCAN+rVV10 single point with band energies (20 atoms, 24 k-points, bands at 5 k-points): 17 s on 4 vCPUs (Intel Xeon).", "Our DFT code, r²SCAN+rVV10+SOC single point with band energies, 2 runs (20 atoms, 18 k-points): 11 s (with a search for the band edges over many further k-points) and 21 s (bands at 15 k-points) on 16 vCPUs.", "Together these used 29 vCPU-minutes."]}}